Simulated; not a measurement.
{"series": "Knocking H, kicked with any ligands of its own, off Si(100)-(2×1), with one H on each dimer atom, along the normal, after a modification (added HCl)", "what_changes": "the coverage, and with it the site", "about": "These values are gathered from the members' own records, and the series may have further members that aren't given here. A pair of members is compared in the methods that have both. The methods disagree on it if two put it in opposite orders, each by more than any stated margin, and it's otherwise too close to tell if one is within that margin. Signs are counted likewise. A percentage is null where the mean size is within the margin. Agreement between methods doesn't show that they're right.", "quantities": [{"quantity": "the least kick that takes it off, in eV", "methods_and_checks": ["Molecular dynamics in r²SCAN in VASP, on few k-points, with each threshold found to within 3%. Where surfaces are compared, each has one site, chosen for its few bonds to the host, and beside a foreign atom if any is. It needn't be the easiest site. A group's atoms all get the same velocity, and the threshold for a recoil of just one of them could be quite different. A sample was searched again in other functionals. Three thresholds in r²SCAN were checked against electron-beam damage. A threshold's largest part is the energy to free an atom, which was checked by 24 elements' cohesive energies, without zero-point or spin–orbit terms. In r²SCAN those are a mean of 0.36 eV (6%) off, and the differences between elements 0.51 eV (25%), of which 94% have the right sign. The three thresholds meet the marks that were set beforehand, but those differences miss theirs, of 20%, so a comparison between elemental solids is rough."], "members": [{"member": "none: H from atom 72, with 1 bond to Si", "r²SCAN": 3.62}, {"member": "1 in the cell, or 0.8 per nm²: H from atom 77, with 1 bond to Si", "r²SCAN": 3.6}, {"member": "2 in the cell, or 1.7 per nm²: H from atom 77, with 1 bond to Si", "r²SCAN": 3.6}, {"member": "3 in the cell, or 2.5 per nm²: H from atom 83, with 1 bond to Si", "r²SCAN": 4.06}, {"member": "4 in the cell, or 3.4 per nm²: H from atom 64, with 1 bond to Si", "r²SCAN": 3.61}, {"member": "6 in the cell, or 5.1 per nm²: H from atom 75, with 1 bond to Si", "r²SCAN": 4.02}]}, {"quantity": "the frozen removal energy, in eV", "methods_and_checks": ["In VASP, on few k-points. The energy to take the kicked atoms far away with every atom frozen, theirs and the slab's, as single points on the r²SCAN structure. The slab and the free atoms are each neutral, and each the lowest that a few starting spins led to. The other methods start from r²SCAN's electronic states, and only rVV10 has long-range dispersion. Nothing relaxes, so it's more than a desorption energy. It can't be measured."], "members": [{"member": "none: H from atom 72, with 1 bond to Si", "r²SCAN": 3.51, "r²SCAN+rVV10": 3.52, "PBEsol": 3.51, "RPBE": 3.35, "HSE06": 3.49}, {"member": "1 in the cell, or 0.8 per nm²: H from atom 77, with 1 bond to Si", "r²SCAN": 3.5, "r²SCAN+rVV10": 3.52, "PBEsol": 3.5, "RPBE": 3.35, "HSE06": 3.49}, {"member": "2 in the cell, or 1.7 per nm²: H from atom 77, with 1 bond to Si", "r²SCAN": 3.5, "r²SCAN+rVV10": 3.52, "PBEsol": 3.5, "RPBE": 3.34, "HSE06": 3.49}, {"member": "3 in the cell, or 2.5 per nm²: H from atom 83, with 1 bond to Si", "r²SCAN": 3.72, "r²SCAN+rVV10": 3.73, "PBEsol": 3.7, "RPBE": 3.55, "HSE06": 3.7}, {"member": "4 in the cell, or 3.4 per nm²: H from atom 64, with 1 bond to Si", "r²SCAN": 3.5, "r²SCAN+rVV10": 3.51, "PBEsol": 3.5, "RPBE": 3.32, "HSE06": 3.48}, {"member": "6 in the cell, or 5.1 per nm²: H from atom 75, with 1 bond to Si", "r²SCAN": 3.81, "r²SCAN+rVV10": 3.82, "PBEsol": 3.81, "RPBE": 3.65, "HSE06": 3.78}], "agreement": {"margin": 0.1, "all methods": {"on_each_member's_sign": {"agree": 6, "disagree": 0}, "on_each_pair's_order": {"agree": 8, "disagree": 0, "too_close_to_tell": 7}}, "r²SCAN+rVV10 against r²SCAN": {"on_each_member's_sign": {"agree": 6, "disagree": 0}, "on_each_pair's_order": {"agree": 8, "disagree": 0, "too_close_to_tell": 7}, "mean_difference": 0.0133, "mean_absolute_difference_as_percent_of_the_mean_size": 0.4, "mean_absolute_difference_in_changes_between_members_as_percent_of_their_mean_size": 3.6}, "PBEsol against r²SCAN": {"on_each_member's_sign": {"agree": 6, "disagree": 0}, "on_each_pair's_order": {"agree": 8, "disagree": 0, "too_close_to_tell": 7}, "mean_difference": -0.00333, "mean_absolute_difference_as_percent_of_the_mean_size": 0.1, "mean_absolute_difference_in_changes_between_members_as_percent_of_their_mean_size": 4.5}, "RPBE against r²SCAN": {"on_each_member's_sign": {"agree": 6, "disagree": 0}, "on_each_pair's_order": {"agree": 8, "disagree": 0, "too_close_to_tell": 7}, "mean_difference": -0.163, "mean_absolute_difference_as_percent_of_the_mean_size": 4.5, "mean_absolute_difference_in_changes_between_members_as_percent_of_their_mean_size": 8.1}, "HSE06 against r²SCAN": {"on_each_member's_sign": {"agree": 6, "disagree": 0}, "on_each_pair's_order": {"agree": 8, "disagree": 0, "too_close_to_tell": 7}, "mean_difference": -0.0183, "mean_absolute_difference_as_percent_of_the_mean_size": 0.5, "mean_absolute_difference_in_changes_between_members_as_percent_of_their_mean_size": 5.9}}}]}